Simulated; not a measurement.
{"formula": "La2Rh2Al", "space_group": "Immm", "property": "electric field gradients and quadrupole couplings", "method": {"name": "r²SCAN", "program": "dft", "known_error": "In our tests on 74 crystals, 83 quadrupole couplings of various elements lay typically 10% from the measured ones, and within 25% four times in five, though small ones can be far off."}, "notes": ["The gradients are for atoms at rest. Vzz is the tensor's principal value of largest size. A coupling is the size of eQVzz/h, for the isotope's tabulated quadrupole moment Q (Stone, IAEA, INDC(NDS)-0833, 2021)."], "caution": "Some of these results are doubtful; see the notes after them.", "values": {"sites": {"La": {"Vzz_1e21_V_per_m2": 6.29, "asymmetry": 0.74, "isotope": "139La", "quadrupole_coupling_size_MHz": 31.3, "highest_NQR_line_MHz": 6.32}, "Rh": {"Vzz_1e21_V_per_m2": 12.1, "asymmetry": 0.72}, "Al": {"Vzz_1e21_V_per_m2": 3.06, "asymmetry": 0.5, "Vzz_axis": "along c", "isotope": "27Al", "quadrupole_coupling_size_MHz": 10.8, "highest_NQR_line_MHz": 3.11}}}, "structure": {"cell": {"a": 4.241, "b": 5.964, "c": 8.817}, "sites": [["La", "4i", 0, 0, 0.3022], ["Rh", "4g", 0, 0.2468, 0], ["Al", "2b", 0, 0.5, 0.5]], "relaxed_in": "r²SCAN", "starting_structure": "a calculated one from the Alexandria database"}, "ground_state": {"method": "r²SCAN", "program": "dft", "energy_above_hull_meV_per_atom": 28, "magnetic_order": "none"}, "notes_on_the_results": {"notes": ["By Löwdin's projections, Al's p orbital along the axis of Vzz holds 0.66 electrons, and the two across it 0.76 each on average. These counts move charge from anions to cations, so they compare only between sites with like neighbours, and to about 0.03 electron. In our tests an imbalance of under 0.2 electron followed the gradient poorly.", "At La and Rh, a coarser mesh of k-points may change the gradient by up to a quarter, or by 0.04 × 10²¹ V/m² where it is small.", "The remaining notes are on the crystal's structure and ground state.", "Another structure of this formula, one from Alexandria in space group C2/c, lies 26 meV per atom below the crystal."]}, "run_times": {"this_property": ["r²SCAN single point with electric field gradients (5 atoms, 4,000 k-points): 10 s on 16 vCPUs (AMD EPYC).", "r²SCAN single point with electric field gradients (5 atoms, 1,728 k-points): 37 s on 4 vCPUs (Intel Xeon).", "r²SCAN single point (5 atoms, 864 k-points): 29 s on 4 vCPUs (Intel Xeon).", "Together these used 7.1 vCPU-minutes."]}}